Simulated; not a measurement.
{"formula": "KThP3O10", "space_group": "P2_12_12_1", "property": "electric field gradients and quadrupole couplings", "method": {"name": "r²SCAN", "program": "dft", "known_error": "In our tests on 74 crystals, 83 quadrupole couplings of various elements lay typically 10% from the measured ones, and within 25% four times in five, though small ones can be far off."}, "notes": ["The gradients are for atoms at rest. Vzz is the tensor's principal value of largest size. A coupling is the size of eQVzz/h, for the isotope's tabulated quadrupole moment Q (Stone, IAEA, INDC(NDS)-0833, 2021). A site's number counts its element's sites in the structure's order.", "Spin–orbit coupling is left out, which can move the gradients at and beside Th. In our tests it moved some heavy elements' by next to nothing, and Bi's in Bi₂Se₃ by over half.", "We haven't compared a gradient at Th with measurement, so the known error doesn't cover it.", "The remaining notes are on the crystal's structure and ground state.", "The gap in r²SCAN is typically 20 to 30% too narrow, by our tests.", "With spin–orbit coupling a gap in r²SCAN is usually too narrow, so it needn't be nearer the real one than the gap without."], "caution": "Some of these results are doubtful; see the notes after them.", "structure": {"cell": {"a": 8.25, "b": 10.064, "c": 10.21}, "sites": [["K", "4a", 0.1576, 0.0142, 0.0806], ["Th", "4a", 0.1119, 0.4973, 0.0982], ["P", "4a", 0.0239, 0.6214, 0.759], ["P", "4a", 0.2003, 0.2675, 0.3738], ["P", "4a", 0.2284, 0.7487, 0.3663], ["O", "4a", 0.0113, 0.5336, 0.8775], ["O", "4a", 0.0927, 0.5583, 0.638], ["O", "4a", 0.1022, 0.3667, 0.295], ["O", "4a", 0.1222, 0.8631, 0.408], ["O", "4a", 0.1314, 0.1287, 0.3759], ["O", "4a", 0.1289, 0.7501, 0.795], ["O", "4a", 0.1492, 0.1807, 0.7618], ["O", "4a", 0.1468, 0.6403, 0.2889], ["O", "4a", 0.1714, 0.2995, 0.9809], ["O", "4a", 0.2448, 0.3192, 0.5087]], "relaxed_in": "r²SCAN", "starting_structure": "a calculated one from the Materials Project"}, "values": {"sites": {"K": {"Vzz_1e21_V_per_m2": -1.83, "asymmetry": 0.69, "Vzz_axis": "at 23° to its shortest bond (to O)", "isotope": "39K", "quadrupole_coupling_size_MHz": 2.67, "highest_NQR_line_MHz": 1.44}, "Th": {"Vzz_1e21_V_per_m2": -21.1, "asymmetry": 0.96, "isotope": "229Th", "quadrupole_coupling_size_MHz": 1584, "highest_NQR_line_MHz": 421}, "P1": {"Vzz_1e21_V_per_m2": -5.57, "asymmetry": 0.57}, "P2": {"Vzz_1e21_V_per_m2": 6.2, "asymmetry": 0.13}, "P3": {"Vzz_1e21_V_per_m2": 7.26, "asymmetry": 0.11}, "O1": {"Vzz_1e21_V_per_m2": 8.77, "asymmetry": 0.27, "isotope": "17O", "quadrupole_coupling_size_MHz": 5.43, "highest_NQR_line_MHz": 1.61}, "O2": {"Vzz_1e21_V_per_m2": 8.35, "asymmetry": 0.44, "isotope": "17O", "quadrupole_coupling_size_MHz": 5.17, "highest_NQR_line_MHz": 1.5}, "O3": {"Vzz_1e21_V_per_m2": 8.69, "asymmetry": 0.37, "isotope": "17O", "quadrupole_coupling_size_MHz": 5.38, "highest_NQR_line_MHz": 1.57}, "O4": {"Vzz_1e21_V_per_m2": 9.2, "asymmetry": 0.08, "isotope": "17O", "quadrupole_coupling_size_MHz": 5.7, "highest_NQR_line_MHz": 1.71}, "O5": {"Vzz_1e21_V_per_m2": 8.6, "asymmetry": 0.26, "isotope": "17O", "quadrupole_coupling_size_MHz": 5.32, "highest_NQR_line_MHz": 1.58}, "O6": {"Vzz_1e21_V_per_m2": 11.9, "asymmetry": 0.74, "isotope": "17O", "quadrupole_coupling_size_MHz": 7.37, "highest_NQR_line_MHz": 2.04}, "O7": {"Vzz_1e21_V_per_m2": 14.1, "asymmetry": 0.24, "isotope": "17O", "quadrupole_coupling_size_MHz": 8.75, "highest_NQR_line_MHz": 2.6}, "O8": {"Vzz_1e21_V_per_m2": 9.08, "asymmetry": 0.22, "isotope": "17O", "quadrupole_coupling_size_MHz": 5.62, "highest_NQR_line_MHz": 1.67}, "O9": {"Vzz_1e21_V_per_m2": 8.7, "asymmetry": 0.22, "isotope": "17O", "quadrupole_coupling_size_MHz": 5.39, "highest_NQR_line_MHz": 1.6}, "O10": {"Vzz_1e21_V_per_m2": 8.43, "asymmetry": 0.02, "isotope": "17O", "quadrupole_coupling_size_MHz": 5.22, "highest_NQR_line_MHz": 1.57}}}, "ground_state": {"method": "r²SCAN", "program": "dft", "energy_above_hull_meV_per_atom": 0, "magnetic_order": "none"}, "notes_on_the_results": {"notes": ["Where the asymmetry is near 1, Vzz's sign and axis say little.", "The remaining notes are on the crystal's structure and ground state.", "The ground state's band edges weren't searched for again with spin–orbit coupling, so its gap with that may be too wide."]}, "run_times": {"this_property": ["r²SCAN single point with electric field gradients (60 atoms, 54 k-points): 60 s on 16 vCPUs (AMD EPYC)."]}}